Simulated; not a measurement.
{"formula": "RhGa3", "space_group": "Cmcm", "property": "orbital make-up of the electronic states", "method": {"name": "r²SCAN, with Löwdin's projections of the states", "program": "our DFT code", "known_error": "In our tests on 61 crystals, our DFT code and VASP agreed within 0.05 eV on a centre and 1 point on a share nine times in ten, but another choice of orbitals often changes a share by 10 to 60% of itself, and typically moves a centre by 0.1 eV, or by 0.3 for an early metal's d and 0.7 for a metal's p."}, "notes": ["Our DFT code projects the states on free atoms' orbitals, made orthogonal by Löwdin's method, and our own script averages over energy, so counts and shares are approximate.", "A shell's centre is the mean energy of the middle 80% of its filled states, over all its element's atoms, and its marks are the means around their 10% and 90% points. Its count includes its share of the bonds, so a formally empty shell has one too.", "Energies are from the Fermi level, and states are counted down to −12 eV, or −17 for Ga 4s and Ga 4p. A shell may have gaps between its marks, so its centre is a mean and needn't be a level. Weight in a distant band can pull a mark far out, and the centre too.", "Densities of states are of both spins, and are converged to about 5%, except beside narrow peaks and in dips. Those at the Fermi level are averaged over about 0.1 eV, so beside a steep edge they take in its tail.", "The rest of the states lies in shells that aren't named, such as most elements' outer s, or in no orbital, as between the atoms. Most metals' empty p shells aren't projected on, so their neighbours' counts and shares take in part of that weight."], "structure": {"cell": {"a": 3.268, "b": 9.081, "c": 8.39}, "sites": [["Rh", "4c", 0, 0.2342, 0.25], ["Ga", "4c", 0, 0.9539, 0.25], ["Ga", "8f", 0, 0.3634, 0.5381]], "relaxed_in": "r²SCAN", "starting_structure": "a measured one from the Crystallography Open Database"}, "values": {"filled_shells": {"Rh 4d": {"electrons_per_atom": 8.4, "centre_eV": -3.0, "lower_mark_eV": -5.2, "upper_mark_eV": -1.3}, "Ga 4s": {"electrons_per_atom": 1.1, "centre_eV": -6.33, "lower_mark_eV": -10.1, "upper_mark_eV": -1.8}, "Ga 4p": {"electrons_per_atom": 1.9, "centre_eV": -4.18, "lower_mark_eV": -9.0, "upper_mark_eV": -0.9}}, "states_at_the_fermi_level_per_eV_per_atom": 0.3, "mean_states_per_eV_per_atom_in_ranges_from_the_fermi_level": {"−1.5 to 0 eV": 0.39, "−0.3 to 0 eV": 0.33, "0 to 0.3 eV": 0.26, "0 to 1.5 eV": 0.23}, "shares_at_the_fermi_level_percent": {"Ga 4p": 52, "Rh 4d": 29, "Ga 4s": 15, "the rest": 4}, "states_at_the_fermi_level_per_eV_per_atom_of_its_element": {"Rh 4d": 0.35, "Ga 4s": 0.062, "Ga 4p": 0.21}}, "ground_state": {"method": "r²SCAN", "program": "our DFT code", "energy_above_hull_meV_per_atom": 0, "magnetic_order": "none"}, "notes_on_the_results": {"notes": ["Within 1.5 eV of the Fermi level the density of states, per eV and atom and averaged over about 0.1 eV, is highest (0.60) at −0.75 eV. It stays above half of that from −1.08 to +0.03 eV. Within 1.5 eV of the Fermi level it is lowest (0.16) at +0.55 eV.", "The remaining notes are on the crystal's structure and ground state.", "The crystal's relaxation began in space group Cmc2_1 with 8 atoms in the primitive cell, and ended within 0.03 Å of the higher symmetry of space group Cmcm."]}, "run_times": {"this_property": ["Our DFT code, r²SCAN single point with density of states (8 atoms, 720 k-points, 3,528-point k-mesh for the density of states): 33 s on 16 vCPUs (AMD EPYC)."]}}